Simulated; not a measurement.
{"formula": "Ag3Au2Zn3", "space_group": "Pmmm", "property": "Bader charges", "method": {"name": "r²SCAN, with Bader's analysis of the density", "program": "our DFT code", "known_error": "In our tests on over 100 crystals, our DFT code's and VASP's mean charges of an element differed by 0.01 e in the median, and by about 0.3 e at most, in perchlorates, where our DFT code's match a calculation with all the electrons."}, "notes": ["Sites are numbered by element in the order of the structure's list, and are given only where an element's atoms differ by 0.05 e or more.", "A Bader charge is not an oxidation state: in a salt it's usually smaller, and in an alloy it also counts how the atoms share the space.", "Our own script averages the atoms' charges, and gives any maximum of the density on a bond between two like atoms of a non-metal or metalloid to those atoms.", "Electrons between the atoms, as in an electride, count as an atom's unless the density has a maximum there.", "The values leave out spin–orbit coupling."], "values": {"mean_charges_e": {"Ag": -0.04, "Au": -0.63, "Zn": 0.46}, "charges_of_unlike_sites_e": {"Ag1": 0.03, "Ag2": -0.08}, "mean_basin_volumes_Å3": {"Ag": 16.7, "Au": 20.4, "Zn": 12.5}}, "structure": {"cell": {"a": 4.085, "b": 4.237, "c": 7.417}, "sites": [["Ag", "1a", 0, 0, 0], ["Ag", "2s", 0.5, 0, 0.2626], ["Au", "2r", 0, 0.5, 0.2603], ["Zn", "1c", 0, 0, 0.5], ["Zn", "1f", 0.5, 0.5, 0], ["Zn", "1h", 0.5, 0.5, 0.5]], "relaxed_in": "r²SCAN", "starting_structure": "a calculated one from the Alexandria database"}, "ground_state": {"method": "r²SCAN", "program": "our DFT code", "energy_above_hull_meV_per_atom": 26, "magnetic_order": "none"}, "run_times": {"this_property": ["Our DFT code, r²SCAN single point with Bader charges (8 atoms, 720 k-points): 31 s on 4 vCPUs (AMD EPYC)."]}}